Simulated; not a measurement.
{"formula": "EuNiGeH2", "space_group": "P6_3/mmc", "property": "magnetic ground state among collinear orders", "method": {"name": "r²SCAN", "program": "dft", "known_error": "On compounds whose moments are Eu's in our tests, it told rightly whether a magnet has a net moment or is an antiferromagnet in 40 of 65, gave a net moment to 25 of the 51 antiferromagnets, and gave moments to all 6 that have no magnetic order. Its competing phases and elements may have used any of our builds. Put on one zero, their energies agreed within 0.13 meV per atom in nine of ten, but about one magnetic run in fifty ended in another state."}, "notes": ["The moments are spins alone, and a site's is that within a sphere whose radius is about 0.4 of its atom's shortest bond.", "r²SCAN puts Eu's filled 4f levels too high, which narrows the gap of a compound of divalent Eu or closes it, and its volume can be 5% too small.", "r²SCAN can choose the wrong magnetic order in a metal."], "caution": "Some of these results are doubtful; see the notes after them.", "values": {"magnetic_order": "antiferromagnetic", "kind_of_order_is_decided_in_this_method": true, "net_moment_μB_per_formula_unit": 0.0, "site_moments_μB": {"Eu": [6.49, -6.49]}, "list_of_orders": [{"order": "spins opposed in 2/3 of the Eu–Eu pairs at 4.13 Å, half at 4.29 Å and 2/3 at 7.15 Å", "energy_meV_per_magnetic_atom": -18.3}, {"order": "the ground state's order (spins opposed in 2/3 of the Eu–Eu pairs at 4.13 Å, all at 4.29 Å and 2/3 at 7.15 Å)", "energy_meV_per_magnetic_atom": -17.4}, {"order": "spins opposed in 2/3 of the Eu–Eu pairs at 4.13 Å, none at 4.29 Å and 2/3 at 7.15 Å", "energy_meV_per_magnetic_atom": -16.4}, {"order": "spins opposed in 2/3 of the Eu–Eu pairs at 4.13 Å, none at 4.29 Å and 1/3 at 7.15 Å", "energy_meV_per_magnetic_atom": -16.0}, {"order": "parallel spins", "energy_meV_per_magnetic_atom": 0}]}, "structure": {"cell": {"a": 4.124, "c": 8.607}, "sites": [["Eu", "2a", 0, 0, 0], ["Ni", "2c", "1/3", "2/3", 0.25], ["Ge", "2d", "1/3", "2/3", 0.75], ["H", "4f", "1/3", "2/3", 0.0695]], "relaxed_in": "r²SCAN", "starting_structure": "a calculated one, made by putting other elements into a structure from the Materials Project or the Crystallography Open Database and relaxing it with the learned potential PET-OMat"}, "ground_state": {"method": "r²SCAN", "program": "dft", "energy_above_hull_meV_per_atom": 9}, "notes_on_the_results": {"notes": ["By their coarse meshes of k-points, the list's energies can be several meV off.", "Spins are opposed in 2/3 of the Eu–Eu pairs at 4.12 Å and in all at 4.30 Å. The spins form alternating (102) layers, 2.7 Å apart.", "This is the lowest state found from seven collinear starts. The list's distances and energies, per Eu, are from rougher runs with fewer k-points, on the structure relaxed from parallel spins. With the two compared states relaxed and with the full k-points, this state lies 19.7 meV per Eu below parallel spins. The order that is lowest in the list ends 1.4 meV per Eu above this one. The list leaves out further states, from −7.0 up.", "By our own fit to the orders' energies, the Eu–Eu pairs at 4.13 Å favour opposed spins, yet this order has 1/3 of them parallel. So a non-collinear order, which this search leaves out, may be lower."]}}